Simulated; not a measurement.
{"formula": "HgIn4As4Se", "space_group": "R3m", "property": "point defect", "of": {"defect": "Li on Hg's site"}, "method": {"name": "r²SCAN+rVV10 supercell at one k-point, searched from several starting structures in PBEsol, corrected for its size, and set against HSE06's band edges", "program": "VASP 6.6.1, with our DFT code for the band edges and the permittivity, and pydefect 0.10.1 for the correction", "known_error": "Twenty-four acceptors' levels were 0.26 eV from measured ones on average, and mostly too deep; formation energies were 0.5 eV off for Schottky and Frenkel pairs, nearly all in halides, and a like calculation of neutral oxygen vacancies was 0.8 eV off; those tests had no host whose gap r²SCAN closes."}, "notes": ["Charges from +1 to −1 were calculated, in a supercell of 70 atoms whose images lie 11.4 Å apart. There, at one mean-value k-point, away from Γ, VASP relaxed ten defect structures with PBEsol, and then, with r²SCAN+rVV10, the best at each charge that the defect held. A relaxation stops, often at its first step in the second functional, once it is predicted to gain under 4 meV more in the first or 8 meV in the second, and that gain is counted. One that runs out of steps may have up to 50 meV left. The size correction (after Kumagai and Oba) uses a static permittivity of 14.5 to 15.3 by axis, from our DFT code's perturbation theory with r²SCAN. That functional gives this crystal next to no gap, so the permittivity is a rough one, from a coarse k-mesh that avoids the points of high symmetry."], "caution": "Some of these results are doubtful; see the notes after them.", "values": {"host_band_gap_eV": 0.3, "stable_charges": [0, -1], "transition_levels": [{"charges": "0/-1", "above_valence_band_eV": 0.03, "below_conduction_band_eV": 0.27, "kind": "shallow acceptor"}], "formation_energy_with_fermi_level_at_valence_band_top_eV": {"0": 1.09, "-1": 1.12}, "formation_energy_with_fermi_level_in_mid_gap_eV": 0.97, "growth_for_these_energies": {"favours_the_defect": "most", "chemical_potentials_from_elements_at_0_K_eV": {"Li": -2.08, "Hg": 0.0}, "in_equilibrium_with": ["the phases into which the crystal would decompose, in its place", "elemental As", "elemental Hg", "solid InAs from the Materials Project", "solid HgIn₃AsSe₄ (structure by analogy)", "solid LiIn₅Se₈ from Alexandria"]}}, "structure": {"cell": {"a": 4.304, "c": 52.931}, "sites": [["Hg", "3a", 0, 0, 0], ["In", "3a", 0, 0, 0.1972], ["In", "3a", 0, 0, 0.3978], ["In", "3a", 0, 0, 0.5965], ["In", "3a", 0, 0, 0.7975], ["As", "3a", 0, 0, 0.0483], ["As", "3a", 0, 0, 0.2471], ["As", "3a", 0, 0, 0.4477], ["As", "3a", 0, 0, 0.8474], ["Se", "3a", 0, 0, 0.6458]], "relaxed_in": "r²SCAN+rVV10", "starting_structure": "a calculated one, made by putting other elements into a structure from the Materials Project or the Crystallography Open Database and relaxing it with the learned potential PET-OMat"}, "ground_state": {"method": "r²SCAN+rVV10", "program": "our DFT code", "energy_above_hull_meV_per_atom": 10, "magnetic_order": "none"}, "notes_on_the_results": {"notes": ["Aligned by the mean electrostatic potential, HSE06's valence-band top lies 0.15 eV below r²SCAN+rVV10's, and its conduction-band bottom 0.14 eV above r²SCAN+rVV10's, whose gap is 0.01 eV with the supercell's settings. Since its bands meet or nearly do, r²SCAN+rVV10's edges needn't be the same states as HSE06's, so whatever rests on them is rough. Spin–orbit coupling is left out, and may narrow that gap by up to a few tenths of an eV. Unless it is said below, a deep level stays put while those edges move, so its depth changes by that edge's shift.", "The level (0/−1) is shallow: no deeper state of its hole was found by a search that began in PBEsol, and a hydrogen-like model with a calculated band mass of 0.51 free-electron masses binds it by roughly 0.031 eV.", "At a charge of −1, it has 3 Se at 2.53 Å and 1 As at 2.54 Å, where Hg had 1 As at 2.56 Å and 3 Se at 2.72 Å, and lies 0.3 Å off the site.", "These energies put the crystal 10 meV per atom above its competing phases of other formulas, which is within the functional's error, so it is taken as level with them, which narrows the chemical potentials' range or fixes them.", "With the Fermi level at the valence-band top, the formation energy is 2.03 eV at a charge of +1. By these runs that charge is never stable, and in a larger cell the defect may not keep it.", "With so narrow a gap in r²SCAN the bands are far from parabolic, so the band mass is rough, and so is a shallow level's depth. Only the nearest neighbours are listed, so longer bonds may be left out.", "The remaining notes are on the crystal's structure and ground state.", "The ground state's bands, in r²SCAN+rVV10, touch or overlap only slightly, and that functional can close a real gap."]}, "run_times": {"this_property": ["Our DFT code, r²SCAN single point, 2 runs (10 atoms): 14 s (49 k-points) and 35 s (361 k-points) on 4 vCPUs (AMD EPYC).", "Our DFT code, r²SCAN single point with band energies, 2 runs (10 atoms, 196 k-points): 16 s (bands at 88 k-points) and 42 s (bands at 280 k-points) on 16 vCPUs (AMD EPYC).", "Our DFT code, r²SCAN single point with band energies (10 atoms, 196 k-points, bands at 3 k-points): 23 s on 4 vCPUs (AMD EPYC).", "Our DFT code, HSE06 single point (10 atoms, 64 k-points): 71 s on 16 vCPUs (AMD EPYC).", "Our DFT code, HSE06 single point with band energies, 2 runs (10 atoms, 64 k-points, bands at 3 k-points): 86 s to 1.9 min each on 16 vCPUs (AMD EPYC).", "Our DFT code, r²SCAN single point with band energies (10 atoms, 100 k-points, bands at 4 k-points): 10 s on 4 vCPUs (AMD EPYC).", "Our DFT code, r²SCAN DFPT permittivity and Born charges with their ground state (10 atoms, 25 k-points): 10 min on 4 vCPUs (Intel Xeon Platinum 8488C).", "Our DFT code, r²SCAN DFPT Γ-point phonons with their ground state (10 atoms, 25 k-points): 34 min on 4 vCPUs (AMD EPYC).", "pydefect, finite-size charge corrections, 10 runs: 2 to 3 s each on 4 vCPUs, summing to 28 s.", "Its runs, timed or not, include those on the perfect crystal, and any on an element, but not those behind its hull of competing phases."]}}